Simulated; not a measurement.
{"material": "ZrO2 with Ge on 12.5% of the cation sites, with the dopants filling adjacent cation planes in turn, normal to the polar phase's a axis, stress-free", "wanted": "its permittivity, stiffness and piezoelectric constants", "series": ["ZrO2 with 4 Ge on cation sites, in a cell of 32 formula units, stress-free: the dopants' arrangement changes", "ZrO2 with 4 X on cation sites, in a cell of 32 formula units, with the dopants filling adjacent cation planes in turn, normal to the polar phase's a axis, stress-free: the element X changes"], "method": "Plane-wave PAW DFT in our DFT code, at 0 K, in a neutral periodic cell of 32 formula units, Zr28Ge4O64, with a smooth cutoff centred at 570 eV (510 in HSE06). Structures were searched with the learned potential PET-MAD, and relaxed on the forces of r²SCAN+rVV10. The search for the tetragonal phase leans against forms in which Hf and Zr lose their eighth bond, so such a form can lie lower. The cell's edges are relaxed and its angles held, but for the monoclinic one. Values in r²SCAN, PBEsol, LDA and HSE06 are each relaxed again in that functional, on its own lattice. Gaps are between the last filled and the first empty level on four k-points that include Γ, after a search for lower electronic states. Optical permittivities and Born charges are by perturbation theory, on k-points that our DFT code refines. The ions' harmonic response, the stiffness and the Berry phases are by finite differences on the k-point (¼, ¼, ¼), and in HSE06 on those four points.", "definitions": "Permittivities are relative and at fixed strain, stiffnesses are at fixed field, and piezoelectric constants are the proper ones. All are those of one domain, with no part from moving walls, hopping defects or a change of phase. Axes 1, 2 and 3 are x, y and z, which lie along or near each cell's a, b and c. In the polar phase a is the long axis, and c points along the polarisation as counted from the fluorite structure. The tetragonal phase has a cell like the fluorite's, and its fourfold axis is that of its largest shift, which is usually a. d33f is along c, with the plane across it clamped. A mean is a third of the trace. The effective polar frequency is that at which one vibration with all the Born charges' strength would give the ions' part of the permittivity. The shifts are means along axis 3, for a field or a strain along it, and linearity is tested only there. Coordinations are Hoppe's effective ones.", "known_errors": ["Mean errors of r²SCAN+rVV10 against measurements at room temperature, with marks that were set beforehand: monoclinic and polar fluorites' static permittivity, 17% on 4 values (mark 25%); bulk yttria-stabilised zirconia's static permittivity, 21% on 4 values (mark 20%) and 44% on 1 change with doping, which misses; doped tetragonal and cubic films' static permittivity, 41% on 6 values (mark 25%), which misses; yttria-stabilised zirconia's optical permittivity, 9% on 1 value (mark 10%).", "For HfO2 and its alloys alone, the sizes were off by these amounts: static permittivity −31 to +145% (8 values).", "For ZrO2 and its alloys alone, the sizes were off by these amounts: static permittivity −11 to +27% (6 values); optical permittivity +9% (1 value).", "Laboratories differ by up to about half on these permittivities. Stiffnesses, piezoelectric constants, strained films and uncompensated vacancies weren't checked against measurements.", "Against denser k-meshes, in one or two doped cells, the semilocal permittivities, stiffnesses and e33 moved by 0.2% at most, and the shears' e by under 2%, but the one k-point splits tetragonal HfO2's two equal principal values by up to 6%.", "In 16 polar cells VASP, along our DFT code's patterns of shifts, differed on average by 2.9% in the ions' part of ε33, 3.7% in e33 and 0.6% in C33.", "In 3 doped hafnias, the standard deviation between two or three quasi-random arrangements was 0 to 2% in the monoclinic phase's mean static permittivity, 1 to 5% in the polar one's, 18 to 39% in the tetragonal one's and 7 to 43% in e33.", "In 5 doped zirconias, the standard deviation between two or three quasi-random arrangements was 0 to 1% in the monoclinic phase's mean static permittivity, 1 to 10% in the polar one's, 2 to 7% in the tetragonal one's and 3 to 32% in e33."], "doubts": ["Some of these results are doubtful; see the notes after them."], "phases": {"polar orthorhombic (Pca2₁)": {"mean_static_permittivity": {"r²SCAN+rVV10": 24.9, "r²SCAN": 25.7, "PBEsol": 26.2, "LDA": 24.8, "HSE06": 24.7}, "static_permittivity_11_22_33": {"r²SCAN+rVV10": [20.2, 25.8, 28.6], "r²SCAN": [20.6, 26.9, 29.6], "PBEsol": [21.6, 27.7, 29.5], "LDA": [20.5, 25.9, 28.1], "HSE06": [19.9, 25.9, 28.3]}, "mean_optical_permittivity": {"r²SCAN+rVV10": 4.98, "r²SCAN": 4.96, "PBEsol": 5.45, "LDA": 5.43, "HSE06": 4.61}, "e33_C_per_m2": {"r²SCAN+rVV10": -1.53, "r²SCAN": -1.32, "PBEsol": -1.46, "LDA": -1.78, "HSE06": -1.22}, "e31_C_per_m2": {"r²SCAN+rVV10": -1.52, "r²SCAN": -1.79, "PBEsol": -1.46, "LDA": -1.04, "HSE06": -1.88}, "e32_C_per_m2": {"r²SCAN+rVV10": -1.78, "r²SCAN": -1.66, "PBEsol": -1.71, "LDA": -1.79, "HSE06": -1.53}, "e15_C_per_m2": {"r²SCAN+rVV10": -0.2, "r²SCAN": -0.24, "PBEsol": -0.22, "LDA": -0.15, "HSE06": -0.27}, "e24_C_per_m2": {"r²SCAN+rVV10": 0.77, "r²SCAN": 0.78, "PBEsol": 0.8, "LDA": 0.81, "HSE06": 0.7}, "d33_pm_per_V": {"r²SCAN+rVV10": -2.4, "r²SCAN": -1.6, "PBEsol": -2.3, "LDA": -3.6, "HSE06": -1.3}, "d31_pm_per_V": {"r²SCAN+rVV10": -2.5, "r²SCAN": -4.1, "PBEsol": -2.4, "LDA": -0.1, "HSE06": -4.8}, "d32_pm_per_V": {"r²SCAN+rVV10": -3.1, "r²SCAN": -2.5, "PBEsol": -3.2, "LDA": -3.6, "HSE06": -1.9}, "d15_pm_per_V": {"r²SCAN+rVV10": -2.6, "r²SCAN": -3.5, "PBEsol": -3.1, "LDA": -1.8, "HSE06": -3.9}, "d24_pm_per_V": {"r²SCAN+rVV10": 9.4, "r²SCAN": 9.8, "PBEsol": 10.6, "LDA": 10.2, "HSE06": 8.5}, "d33f_pm_per_V": {"r²SCAN+rVV10": -4.17, "r²SCAN": -3.59, "PBEsol": -4.16, "LDA": -4.9, "HSE06": -3.2}, "C11_C22_C33_GPa": {"r²SCAN+rVV10": [335, 362, 367], "r²SCAN": [313, 363, 369], "PBEsol": [323, 348, 353], "LDA": [359, 364, 365], "HSE06": [310, 377, 381]}, "C23_C13_C12_GPa": {"r²SCAN+rVV10": [130, 105, 137], "r²SCAN": [131, 98, 130], "PBEsol": [126, 105, 134], "LDA": [131, 120, 150], "HSE06": [135, 95, 131]}, "C44_C55_C66_GPa": {"r²SCAN+rVV10": [87, 72, 110], "r²SCAN": [85, 66, 105], "PBEsol": [81, 67, 104], "LDA": [85, 74, 114], "HSE06": [88, 65, 106]}, "Hill_bulk_and_shear_moduli_GPa": {"r²SCAN+rVV10": [200, 98], "r²SCAN": [195, 94], "PBEsol": [194, 92], "LDA": [210, 98], "HSE06": [197, 96]}, "gap_eV": {"r²SCAN+rVV10": 3.95, "r²SCAN": 3.95, "PBEsol": 3.31, "LDA": 3.36, "HSE06": 5.16}, "lattice_constants_A": {"r²SCAN+rVV10": [5.242, 5.033, 5.077], "r²SCAN": [5.26, 5.044, 5.092], "PBEsol": [5.233, 5.027, 5.068], "LDA": [5.185, 4.992, 5.028], "HSE06": [5.244, 5.029, 5.078]}, "what_explains_them_in_r²SCAN+rVV10": {"volume_per_cation_site_A3": 33.49, "density_g_per_cm3": 5.994, "by_element": {"Ge": {"coordination": 5.1, "bond_A": 1.878, "bader_charge_e": 2.51, "mean_born_charge_e": 4.28, "shift_against_O_pm_per_MV_per_cm": 0.47, "shift_against_O_pm_per_percent_of_strain": -1.19}, "Zr": {"coordination": 6.6, "bond_A": 2.14, "bader_charge_e": 2.69, "mean_born_charge_e": 5.36, "shift_against_O_pm_per_MV_per_cm": 1.04, "shift_against_O_pm_per_percent_of_strain": -1.06}, "O": {"coordination": 3.1, "bond_A": 2.092, "bader_charge_e": -1.33, "mean_born_charge_e": -2.61}}, "largest_shear_stress_that_the_held_shape_leaves_GPa": 0.7, "anions'_mean_polar_shift_A": 0.208, "effective_polar_frequency_per_cm": 302, "ions'_part_of_the_permittivity_33": {"linear": 23.6, "between fields of ±1 MV/cm": 23.7}, "with_the_ions_clamped": {"e33_C_per_m2": 0.53, "C33_GPa": 425}, "ions'_part_of_e33_C_per_m2": {"linear": -2.06, "between strains of ±0.5%": -2.06}}}, "tetragonal (P4₂/nmc)": {"mean_static_permittivity": {"r²SCAN+rVV10": 34.9, "r²SCAN": 38.2, "PBEsol": 37.8, "LDA": 32.9, "HSE06": 38.0}, "static_permittivity's_principal_values": {"r²SCAN+rVV10": [20.4, 41.7, 42.7], "r²SCAN": [20.8, 45.6, 48.2], "PBEsol": [21.6, 45.1, 46.7], "LDA": [20.9, 38.7, 39.0], "HSE06": [21.1, 45.4, 47.6]}, "mean_optical_permittivity": {"r²SCAN+rVV10": 4.99, "r²SCAN": 4.97, "PBEsol": 5.46, "LDA": 5.45, "HSE06": 4.63}, "Hill_bulk_and_shear_moduli_GPa": {"r²SCAN+rVV10": [203, 72]}, "gap_eV": {"r²SCAN+rVV10": 4.41, "r²SCAN": 4.42, "PBEsol": 3.77, "LDA": 3.8, "HSE06": 5.61}, "lattice_constants_A": {"r²SCAN+rVV10": [5.17, 5.076, 5.078], "r²SCAN": [5.192, 5.085, 5.091], "PBEsol": [5.156, 5.068, 5.07], "LDA": [5.097, 5.032, 5.032], "HSE06": [5.176, 5.068, 5.075]}, "share_of_Hf_and_Zr_with_eight_bonds_of_those_that_vacancies_allow": {"r²SCAN+rVV10": 0.79, "r²SCAN": 0.79, "PBEsol": 0.79, "LDA": 0.79, "HSE06": 0.79}, "what_explains_them_in_r²SCAN+rVV10": {"volume_per_cation_site_A3": 33.32, "density_g_per_cm3": 6.025, "by_element": {"Ge": {"coordination": 4.7, "bond_A": 1.849, "bader_charge_e": 2.5, "mean_born_charge_e": 4.11, "shift_against_O_pm_per_MV_per_cm": 0.69}, "Zr": {"coordination": 6.6, "bond_A": 2.145, "bader_charge_e": 2.7, "mean_born_charge_e": 5.4, "shift_against_O_pm_per_MV_per_cm": 1.59}, "O": {"coordination": 3.0, "bond_A": 2.085, "bader_charge_e": -1.34, "mean_born_charge_e": -2.62}}, "largest_shear_stress_that_the_held_shape_leaves_GPa": 0.9, "anions'_mean_tetragonal_shift_along_a_b_c_A": [0.29, 0.06, 0.03], "effective_polar_frequency_per_cm": 247, "ions'_part_of_the_permittivity_33": {"linear": 37.6, "between fields of ±1 MV/cm": 37.6}}}, "monoclinic (P2₁/c)": {"mean_static_permittivity": {"r²SCAN+rVV10": 20.0, "r²SCAN": 20.4, "PBEsol": 20.9, "LDA": 19.8, "HSE06": 19.8}, "static_permittivity's_principal_values": {"r²SCAN+rVV10": [16.5, 20.7, 22.6], "r²SCAN": [16.9, 21.2, 23.0], "PBEsol": [17.2, 21.6, 23.8], "LDA": [16.3, 20.5, 22.6], "HSE06": [16.7, 20.5, 22.1]}, "mean_optical_permittivity": {"r²SCAN+rVV10": 4.83, "r²SCAN": 4.82, "PBEsol": 5.28, "LDA": 5.26, "HSE06": 4.49}, "Hill_bulk_and_shear_moduli_GPa": {"r²SCAN+rVV10": [217, 88]}, "gap_eV": {"r²SCAN+rVV10": 3.61, "r²SCAN": 3.6, "PBEsol": 2.95, "LDA": 2.98, "HSE06": 4.76}, "lattice_constants_A": {"r²SCAN+rVV10": [5.328, 5.125, 5.106], "r²SCAN": [5.341, 5.138, 5.118], "PBEsol": [5.317, 5.114, 5.109], "LDA": [5.268, 5.076, 5.076], "HSE06": [5.321, 5.128, 5.103]}, "what_explains_them_in_r²SCAN+rVV10": {"angles_deg": [90.0, 90.0, 98.2], "volume_per_cation_site_A3": 34.5, "density_g_per_cm3": 5.819, "by_element": {"Ge": {"coordination": 5.3, "bond_A": 1.902, "bader_charge_e": 2.51, "mean_born_charge_e": 4.42, "shift_against_O_pm_per_MV_per_cm": 0.52}, "Zr": {"coordination": 6.5, "bond_A": 2.129, "bader_charge_e": 2.68, "mean_born_charge_e": 5.29, "shift_against_O_pm_per_MV_per_cm": 0.62}, "O": {"coordination": 3.1, "bond_A": 2.092, "bader_charge_e": -1.33, "mean_born_charge_e": -2.59}}, "largest_shear_stress_that_the_held_shape_leaves_GPa": 0.2, "effective_polar_frequency_per_cm": 343, "ions'_part_of_the_permittivity_33": {"linear": 15.8, "between fields of ±1 MV/cm": 15.8}}}}, "changes": {"from": "ZrO2 with Ge on 12.5% of the cation sites, stress-free", "the tetragonal phase's mean static permittivity": {"r²SCAN+rVV10": -0.8, "r²SCAN": -0.8, "PBEsol": 0.4, "LDA": -2.3, "HSE06": 3.5, "methods_agree_on_the_sign": "no", "note": "In at least one method the other case's tetragonal cell is far from its pure phase."}, "the monoclinic phase's mean static permittivity": {"PBEsol": 0.3, "methods_agree_on_the_sign": "no", "note": "In at least one method the other case's monoclinic cell is far from its pure phase."}}, "r²SCAN+rVV10_structure_of_the_polar_phase": {"cell_A": [[10.485, 0.0, 0.0], [0.0, 10.066, 0.0], [0.0, 0.0, 10.155]], "fractional_positions": {"Ge": "0.9782 0.0161 0.9728; 0.9752 0.0292 0.4670; 0.0186 0.7300 0.7265; 0.0352 0.2479 0.2253", "Zr": "0.0128 0.7670 0.2691; 0.9899 0.4917 0.0062; 0.9777 0.4809 0.4922; 0.0185 0.2647 0.7476; 0.7734 0.9826 0.7544; 0.7650 0.9916 0.2475; 0.7407 0.7571 0.0092; 0.7394 0.7564 0.5104; 0.7655 0.4932 0.7539; 0.7613 0.4930 0.2533; 0.7399 0.2540 0.0018; 0.7314 0.2553 0.5028; 0.4862 0.9865 0.0036; 0.4850 0.9888 0.5064; 0.5152 0.7577 0.7559; 0.5149 0.7580 0.2578; 0.4872 0.4931 0.0035; 0.4811 0.4918 0.5028; 0.5163 0.2574 0.7536; 0.5128 0.2565 0.2498; 0.2595 0.9887 0.7597; 0.2668 0.9898 0.2565; 0.2232 0.7641 0.0090; 0.2317 0.7623 0.5148; 0.2636 0.4937 0.7519; 0.2575 0.4984 0.2476; 0.2437 0.2513 0.9946; 0.2325 0.2512 0.4934", "O": "0.8692 0.8822 0.9087; 0.8813 0.8249 0.6604; 0.8723 0.8853 0.3976; 0.8684 0.8317 0.1536; 0.9327 0.6037 0.8216; 0.8134 0.5834 0.5753; 0.9244 0.5995 0.3307; 0.8182 0.5767 0.0678; 0.8705 0.3598 0.8800; 0.8827 0.3489 0.6278; 0.8411 0.3712 0.3872; 0.9016 0.3444 0.1417; 0.9371 0.0982 0.8198; 0.8291 0.0788 0.5637; 0.9380 0.1163 0.3123; 0.8309 0.0812 0.0663; 0.6186 0.8901 0.8784; 0.6373 0.8934 0.6295; 0.6163 0.8933 0.3790; 0.6325 0.8945 0.1282; 0.6808 0.6562 0.8293; 0.5665 0.6598 0.5766; 0.6811 0.6582 0.3318; 0.5716 0.6556 0.0824; 0.6174 0.3902 0.8790; 0.6329 0.3934 0.6279; 0.6017 0.3885 0.3768; 0.6401 0.3873 0.1267; 0.6882 0.1563 0.8214; 0.5678 0.1553 0.5775; 0.6824 0.1571 0.3230; 0.5756 0.1531 0.0748; 0.3632 0.8530 0.8815; 0.3846 0.8586 0.6326; 0.3623 0.8545 0.3828; 0.3853 0.8560 0.1307; 0.4281 0.5914 0.8260; 0.3168 0.5953 0.5807; 0.4277 0.5916 0.3236; 0.3161 0.5922 0.0729; 0.3674 0.3580 0.8744; 0.3828 0.3545 0.6252; 0.3514 0.3631 0.3737; 0.3887 0.3575 0.1235; 0.4314 0.0914 0.8290; 0.3109 0.0855 0.5730; 0.4298 0.0952 0.3331; 0.3226 0.0907 0.0786; 0.1187 0.9261 0.9141; 0.1324 0.8635 0.6648; 0.1072 0.9145 0.4063; 0.1403 0.8776 0.1561; 0.1665 0.6662 0.8268; 0.0636 0.6469 0.5765; 0.1769 0.6563 0.3428; 0.0713 0.6473 0.0948; 0.1176 0.3991 0.8713; 0.1348 0.3877 0.6156; 0.0909 0.3762 0.3585; 0.1394 0.3760 0.1207; 0.1864 0.1676 0.8135; 0.0651 0.1466 0.5619; 0.1798 0.1638 0.3031; 0.0663 0.1476 0.0637"}}, "notes_on_the_results": {"doubts": ["In every method the tetragonal cell has distorted with the cell's own period, and only 79% of the Hf and Zr that could have eight bonds keep them. That can halve its permittivity."]}, "run_times": ["one phase's search with PET-MAD, and its r²SCAN+rVV10 relaxations in our DFT code, 6 runs (96 atoms): 277 to 670 s each on 8 vCPUs (AMD EPYC).", "r²SCAN+rVV10 relaxations and responses to fields and strains, for 3 phases, in our DFT code (96 atoms): 4,132 s on 16 vCPUs (AMD EPYC).", "the phases relaxed again in r²SCAN, in our DFT code, with steps from PET-MAD (96 atoms): 172 s on 8 vCPUs (AMD EPYC).", "r²SCAN relaxations and responses to fields and strains, for 3 phases, in our DFT code (96 atoms): 1,477 s on 16 vCPUs (AMD EPYC).", "the phases relaxed again in PBEsol, in our DFT code, with steps from PET-MAD (96 atoms): 198 s on 8 vCPUs (AMD EPYC).", "PBEsol relaxations and responses to fields and strains, for 3 phases, in our DFT code (96 atoms): 979 s on 16 vCPUs (AMD EPYC).", "the phases relaxed again in LDA, in our DFT code, with steps from PET-MAD (96 atoms): 180 s on 8 vCPUs (AMD EPYC).", "LDA relaxations and responses to fields and strains, for 3 phases, in our DFT code (96 atoms): 1,393 s on 16 vCPUs (AMD EPYC).", "HSE06 relaxations and responses to fields and strains, for 3 phases, in our DFT code (96 atoms): 330 s on one H200."]}